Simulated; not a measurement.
{"formula": "ZrVCo4", "space_group": "F-43m", "property": "relaxed structure and formation energy", "method": {"name": "r²SCAN", "program": "dft", "known_error": "On magnetic metals in our tests, it missed measured formation enthalpies by 0.08 eV per atom and volumes by 2% on average. Its competing phases and elements may have used any of our builds. Put on one zero, their energies agreed within 0.13 meV per atom in nine of ten, but about one magnetic run in fifty ended in another state."}, "notes": ["A learned potential took the relaxation's first steps, and DFT finished it. No distortion of lower symmetry was looked for, except any that an order of spins or orbitals brings, so the crystal may be unstable against one.", "The hull is built from a list of measured and predicted phases of these elements, in the same method. Most of those were relaxed by a learned potential and then loosely by DFT, which in a few left the potential's cell as it was.", "In our tests the cohesive energies of 22 transition metals missed by 0.4 eV per atom on average, and a compound carries its elements' errors in proportion.", "The states at the Fermi level are averaged over about 0.1 eV.", "The formation energy is relative to ω-Zr (lower in r²SCAN than its usual form), bcc V and ferromagnetic fcc Co (lower in r²SCAN than its usual form).", "Our list of phases has no other structure of this formula, so none was compared.", "r²SCAN puts the magnetic metals Cr, Fe and Co too low in energy beside many of their compounds, so one that has been made can seem unstable, most of all where that element is among its competing phases. In our tests, the formation energies of CoSb, Co₂P, Zr₂Co, HfCo₂, FeGe, FeSi and Cr₃Si lay about 0.1 to 0.2 eV per atom above measured ones, but those of Pt's alloys with Cr or Fe (CrPt₃, FePt, FePt₃ and Fe₃Pt) lay about as far below.", "r²SCAN can give a metal moments that are too large, or that the real one lacks, and can choose the wrong order."], "values": {"formation_energy_eV_per_atom": -0.105, "energy_above_hull_meV_per_atom": 89, "cohesive_energy_eV_per_atom": 4.98, "band_gap_eV": 0.0, "states_at_fermi_level_per_eV_per_atom": 0.87, "unenhanced_sommerfeld_coefficient_mJ_per_K2_per_mol_of_atoms": 2.05, "density_g_per_cm3": 8.03, "volume_Å3_per_atom": 13.03, "magnetic_order": "ferromagnetic", "kind_of_order_is_decided_in_this_method": true, "net_moment_μB_per_formula_unit": 7.17, "dimensions_of_bonding": 3, "is_polar": false, "nearest_neighbours_Å": {"Co–Co": 2.39, "V–Co": 2.81, "Zr–Co": 2.82}, "neighbours": {"Zr": "12 Co at 2.82 Å and 4 V at 2.94 Å", "V": "12 Co at 2.81 Å and 4 Zr at 2.94 Å", "Co": "6 Co (3 at 2.39 and 3 at 2.41 Å), 3 V at 2.81 Å and 3 Zr at 2.82 Å [icosahedron]"}, "lowest_mixture_of_other_formulas": [{"formula": "Zr6Co23", "space_group": "Fm-3m", "share_of_atoms": 0.569, "formation_energy_eV_per_atom": -0.195, "structure_is_from": "the Materials Project"}, {"formula": "VCo", "space_group": "Pm-3m", "share_of_atoms": 0.333, "formation_energy_eV_per_atom": -0.155, "structure_is_from": "the Materials Project"}, {"formula": "ZrCo", "space_group": "Pm-3m", "share_of_atoms": 0.098, "formation_energy_eV_per_atom": -0.318, "structure_is_from": "the Materials Project"}], "energy_above_that_mixture_meV_per_atom": 89}, "structure": {"cell": {"a": 6.788}, "sites": [["Zr", "4a", 0, 0, 0], ["V", "4c", 0.25, 0.25, 0.25], ["Co", "16e", 0.6244, 0.6244, 0.6244]], "relaxed_in": "r²SCAN", "before_relaxation": {"source": "a calculated one from the Alexandria database", "space_group": "F-43m", "cell": {"a": 6.757}, "sites": [["Zr", "4a", 0, 0, 0], ["V", "4c", 0.25, 0.25, 0.25], ["Co", "16e", 0.6243, 0.6243, 0.6243]]}}, "run_times": {"relaxation_and_ground_state": ["The learned potential PET-OMat, first guess at the structure, which DFT may not use (6 atoms): 9 s on 4 vCPUs (Intel Xeon).", "r²SCAN single point, 12 runs: from 8 s (6 atoms, 8×8×8 k-mesh, light settings) to 58 s (12 atoms, 256 k-points, spin-polarised, light settings) on 4 vCPUs (Intel Xeon), summing to 5.8 min.", "r²SCAN single point, 2 runs (12 atoms, 256 k-points, spin-polarised, light settings): 10 to 16 s each on 16 vCPUs (AMD EPYC).", "r²SCAN relaxation, 2 runs (6 atoms, 8×8×8 k-mesh, spin-polarised, 5 steps): 25 to 30 s each on 4 vCPUs (Intel Xeon).", "r²SCAN relaxation, 3 runs (spin-polarised): from 9 s (6 atoms, 480 k-points, 5 steps) to 26 s (12 atoms, 256 k-points, 6 steps) on 16 vCPUs, summing to 47 s.", "r²SCAN single point with band energies (6 atoms, 11×11×11 k-mesh, bands at 108 k-points, spin-polarised): 47 s on 4 vCPUs (Intel Xeon).", "Together these used 50 vCPU-minutes."]}}